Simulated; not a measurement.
{"formula": "Fe2RhPt", "space_group": "I4/mmm", "property": "altermagnetism and spin splitting", "method": {"name": "r²SCAN", "program": "dft", "known_error": "Its classing of a given order agreed with a second analysis for all 137 antiferromagnets in our tests, so it is as sure as the calculated order and structure."}, "notes": ["The values leave out spin–orbit coupling.", "The remaining notes are on the crystal's structure and ground state.", "r²SCAN puts the magnetic metals Cr, Fe and Co too low in energy beside many of their compounds, so one that has been made can seem unstable, most of all where that element is among its competing phases.", "r²SCAN can give a metal moments that are too large, or that the real one lacks, and can choose the wrong order."], "structure": {"cell": {"a": 3.95, "c": 6.937}, "sites": [["Fe", "4d", 0, 0.5, 0.25], ["Rh", "2a", 0, 0, 0], ["Pt", "2b", 0, 0, 0.5]], "relaxed_in": "r²SCAN", "starting_structure": "a calculated one from the Alexandria database"}, "values": {"is_altermagnet": false, "largest_spin_moment_within_a_sphere_μB": 3.34}, "ground_state": {"method": "r²SCAN", "program": "dft", "energy_above_hull_meV_per_atom": 13, "magnetic_order": "antiferromagnetic"}, "notes_on_the_results": {"notes": ["In the calculated order, spins are opposed in all of the Fe–Fe pairs at 2.79 Å and in all at 3.47 Å. The real crystal's pattern can be another.", "It isn't an altermagnet, since an inversion takes one spin's atoms to the other's, which makes the two spins' bands the same at every k-point. None of the orders that were searched is one."]}}